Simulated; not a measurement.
{"formula": "Ag2CdSnS4", "space_group": "I-42m", "property": "point defect", "of": {"defect": "S vacancy"}, "method": {"name": "DD-RSH-CAM supercell at one k-point, with the atoms held where r²SCAN+rVV10 left them after a search in PBEsol, and corrected for its size", "program": "VASP 6.6.1, with our DFT code for the band gap and the permittivities, and pydefect 0.10.1 for the correction", "known_error": "Seven anion vacancies' levels were 0.2 eV from measured ones on average."}, "notes": ["Charges from +2 to 0 were calculated, in a supercell of 48 atoms whose images lie 10.8 Å apart. There, at one mean-value k-point, away from Γ, VASP relaxed seven defect structures with PBEsol, and then, with r²SCAN+rVV10, the best at each charge that the defect held. A relaxation stops, often at its first step in the second functional, once it is predicted to gain under 4 meV more in the first or 8 meV in the second, and that gain is counted. One that runs out of steps may have up to 50 meV left. The size correction (after Kumagai and Oba) uses a static permittivity of 9.0 to 10.2 by axis.", "Only the nearest neighbours are listed, so longer bonds may be left out.", "The remaining notes are on the crystal's structure and ground state.", "r²SCAN+rVV10 puts Cu's and Ag's filled d levels too high, so such a compound's gap is typically 0.6 to 1.1 eV too narrow, and can close."], "caution": "Some of these results are doubtful; see the notes after them.", "structure": {"cell": {"a": 5.705, "c": 11.887}, "sites": [["Ag", "4d", 0, 0.5, 0.25], ["Cd", "2a", 0, 0, 0], ["Sn", "2b", 0, 0, 0.5], ["S", "8i", 0.24, 0.24, 0.3784]], "relaxed_in": "r²SCAN+rVV10", "starting_structure": "a calculated one from the Alexandria database"}, "values": {"host_band_gap_eV": 1.74, "stable_charges": null, "transition_levels": [{"charges": "+2/0", "above_valence_band_eV": 0.61, "below_conduction_band_eV": 1.13}]}, "ground_state": {"method": "r²SCAN+rVV10", "program": "our DFT code", "energy_above_hull_meV_per_atom": 13, "magnetic_order": "none"}, "notes_on_the_results": {"notes": ["VASP then ran DD-RSH-CAM on three of the defect's structures and on the perfect cell, with the atoms held. Those are the states that were stable in r²SCAN or might become so, and the hybrid hasn't tested any other charge. The valence-band top is the perfect cell's highest level, moved by r²SCAN's step from its k-point to the true top, and the gap of 1.7 eV is DD-RSH-CAM's by our DFT code. These values leave out spin–orbit coupling, which narrows the ground state's gap by 0.03 eV. DD-RSH-CAM's share of exact exchange falls from 100% at short range to 14% at long range, which is the inverse of the crystal's electronic permittivity, and is half way between at 0.4 Å.", "The study in r²SCAN has these doubts. A separate search, for the crystal's doping limits, found this defect lower, with a formation energy at the valence-band top of 2.72 eV at a charge of −1. So which charges are stable isn't settled, nor is any level or energy that this undercuts. The hybrid ran only on its structures, so a level beside a charge of −1 isn't settled here either.", "As the Fermi level rises through the gap, the defect's charge seems to go from +2 to 0. (+2/0) lies 0.61 eV above the valence-band top and 1.13 eV below the conduction-band bottom. It takes more than one electron at once (negative U), and there the charge +1 lies 0.42 eV higher. No negative state was found to be stable in the gap.", "Counting from the valence-band top, the study from r²SCAN+rVV10's energies, in HSE06's gap of 1.3 eV, has (+2/0) at 0.28 eV. That puts (+2/0) 1.03 eV below HSE06's conduction-band bottom.", "At a charge of +2, one Sn atom nearby moves 1.1 Å away from the site, and then has 3 S at 2.37 Å. At a charge of 0, its nearest Sn (at first 2.42 Å away) moves about 0.6 Å inwards, its 2 nearest Ag (at first 2.53 Å away) move about 0.6 Å outwards, and its nearest Cd (at first 2.55 Å away) moves about 0.65 Å outwards.", "No run was made at a negative charge, since the search stops where PBEsol shows no level of the defect's own for more electrons, so such a state isn't ruled out.", "The remaining notes are on the crystal's structure and ground state.", "Another structure of this formula, one from OQMD in space group Pc, lies 7 meV per atom below the crystal."]}, "run_times": {"this_property": ["Our DFT code, r²SCAN DFPT permittivity and Born charges with their ground state (8 atoms, 200 k-points, 600-point k-mesh for the density and further k-points of its own for the field's response): 33 s on 16 vCPUs (AMD EPYC).", "Our DFT code, RPA@r²SCAN dielectric matrix at one q-point with its ground state (8 atoms, 4 k-points, 807 empty bands, 150 eV screening cutoff): 17 s on 16 vCPUs (AMD EPYC).", "Our DFT code, DD-RSH-CAM single point (8 atoms, 75 k-points): 33 s on 16 vCPUs (AMD EPYC).", "Our DFT code, DD-RSH-CAM's screened stand-in single point with band energies (8 atoms, 75 k-points, bands at 1 k-point): 56 s on 16 vCPUs (AMD EPYC).", "Our DFT code, r²SCAN single point, 2 runs (8 atoms): 8 s (75 k-points) and 12 s (200 k-points) on 4 vCPUs (AMD EPYC).", "Our DFT code, r²SCAN single point with band energies, 3 runs (8 atoms): from 11 s (5×5×5 k-mesh, bands at 4 k-points) to 25 s (147 k-points, bands at 70 k-points) on 4 vCPUs (AMD EPYC), summing to 48 s.", "Our DFT code, HSE06 single point with band energies (8 atoms, 75 k-points, bands at 1 k-point): 40 s on 16 vCPUs (AMD EPYC).", "Our DFT code, r²SCAN DFPT Γ-point phonons, permittivity and Born charges with their ground state (8 atoms, 200 k-points, 600-point k-mesh for the density and further k-points of its own for the field's response): 59 s on 16 vCPUs (AMD EPYC).", "pydefect, finite-size charge corrections, 12 runs: 2 to 3 s each on 4 vCPUs, summing to 26 s.", "Its runs, timed or not, include those on the perfect crystal, and the semilocal search for the defect's structures."]}}